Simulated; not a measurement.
{"formula": "Cd4TeSe2S", "space_group": "I-42m", "property": "piezoelectric response", "method": {"name": "r²SCAN+rVV10, from the Berry phases and stresses of strained cells, the Born charges and the vibrations at Γ, at 0 K, with the response to a field in r²SCAN", "program": "dft", "known_error": "In our tests of r²SCAN on three crystals like wurtzite, d₃₃ was 2 to 20% from the measured one, and a soft crystal's coefficients, or those whose electrons' and atoms' parts largely cancel, can be much further off."}, "notes": ["The coefficients are the independent ones of one domain, in Voigt's notation, with x along a and y in the plane of a and b. e is for a held strain, and d for a free crystal.", "The values leave out spin–orbit coupling.", "The remaining notes are on the crystal's structure and ground state.", "Without spin–orbit coupling, a narrow gap in r²SCAN+rVV10 of a compound of Sb, Te, Hg or Tl can be too wide as well as too narrow.", "With spin–orbit coupling a gap in r²SCAN+rVV10 is usually too narrow, so it needn't be nearer the real one than the gap without."], "caution": "Some of these results are doubtful; see the notes after them.", "values": {"largest_longitudinal_e_C_per_m2": 0.24, "largest_longitudinal_d_pC_per_N": 5.4, "largest_shear_d_pC_per_N": 9.7, "size_of_hydrostatic_d_pC_per_N": 0.0, "largest_longitudinal_g_mV_m_per_N": 60.1, "largest_thickness_coupling_k2_percent": 0.8, "largest_shear_thickness_coupling_k2_percent": 2.3, "largest_clamped_film_e31f_C_per_m2": 0.23, "largest_harvesting_figure_GPa": 0.6, "e_C_per_m2": {"e14": 0.21, "e36": 0.19}, "d_pC_per_N": {"d14": 9.7, "d36": 8.9}, "elastic_constants_GPa": {"C11": 64.0, "C12": 47.5, "C13": 47.8, "C33": 63.5, "C44": 22.0, "C66": 21.2}}, "structure": {"cell": {"a": 6.148, "c": 12.239}, "sites": [["Cd", "8i", 0.2318, 0.2318, 0.3734], ["Te", "2a", 0, 0, 0], ["Se", "4d", 0, 0.5, 0.25], ["S", "2b", 0, 0, 0.5]], "relaxed_in": "r²SCAN+rVV10", "starting_structure": "a calculated one from the Alexandria database"}, "ground_state": {"method": "r²SCAN+rVV10", "program": "dft", "energy_above_hull_meV_per_atom": 11, "magnetic_order": "none"}, "notes_on_the_results": {"notes": ["The longitudinal e is largest in size along (x, y, z) = (0.58, 0.58, 0.58), at +0.24 C/m². Of that, −0.72 comes from the electrons with the atoms held, and +0.96 from the atoms' shifts.", "A plate's most nearly longitudinal thickness vibration has a coupling k² of up to 0.8%, with the plate's normal along (x, y, z) = (0.58, 0.58, 0.57). Along it, the static permittivity with the cell held is 10.0, and the stiffness against stretching is 82 GPa. A shear thickness vibration's k² is up to 2.3%, with the normal along the lattice's [110]. Its motion is along (x, y, z) = (0.00, 0.00, 1.00), with an e of 0.21 C/m² in size and a stiffness at zero field of 22.0 GPa. The static permittivity along that normal is 10.0.", "In a film that its substrate holds in the plane, the transverse coefficient e₃₁,f, which is the charge on its faces for a stretch in the plane, is up to 0.23 C/m² in size, with the film's normal along (x, y, z) = (0.57, 0.57, 0.59). With that normal, e₃₁,f is −0.23 C/m² for a stretch along (x, y, z) = (−0.42, −0.42, 0.81), against −0.22 for one across that. Of the −0.23, +0.70 comes from the electrons with the atoms held, and −0.93 from the atoms' shifts. The harvesting figure e₃₁,f²/ε is up to 0.6 GPa, with the normal along (x, y, z) = (0.57, 0.57, 0.59), where the film's relative permittivity is 10.1.", "In size, the largest longitudinal d is 5.4 pC/N, along (x, y, z) = (0.58, 0.58, 0.58). The largest voltage coefficient g of a plate with electrodes on its faces, which is d over the free crystal's permittivity, both along its normal, is 60.1 mV m/N, along (x, y, z) = (0.58, 0.58, 0.58). The largest shear coefficient of any cut is 9.7 pC/N in size, with the field along a, and the shear in the plane normal to the field. The crystal isn't polar, so an equal pressure on all sides gives no polarisation.", "The electrons' and the atoms' parts largely cancel, so e and the figures that follow from it are rough."]}, "run_times": {"this_property": ["r²SCAN+rVV10 finite-difference Γ-point phonons with their ground state (8 atoms, 5×5×5 k-mesh): 73 s on 16 vCPUs (AMD EPYC).", "r²SCAN DFPT permittivity and Born charges with their ground state (8 atoms, 5×5×5 k-mesh, 7×7×7 k-mesh for the density and further k-points of its own for the field's response): 88 s on 16 vCPUs (AMD EPYC).", "r²SCAN+rVV10 single point with Berry-phase polarisation, 3 runs (8 atoms, 6×6×6 k-mesh): 68 to 85 s each on 4 vCPUs (AMD EPYC), summing to 3.9 min.", "r²SCAN+rVV10 single point with Berry-phase polarisation, 2 runs (8 atoms, 6×6×6 k-mesh): 36 to 49 s each on 16 vCPUs (AMD EPYC).", "Together these used 81 vCPU-minutes."]}}